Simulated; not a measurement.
{"formula": "Sr4SnTe5", "space_group": "I4", "property": "lattice thermal conductivity", "of": {"temperature_K": 600}, "method": {"name": "the phonons' Boltzmann equation with three-phonon, four-phonon and isotope scattering, and wave-like tunnelling between branches, on forces from r²SCAN+rVV10", "program": "The DFT code, phono3py 4.13 and FourPhonon 1.3, with our own scripts for the force constants", "known_error": "In our tests near 300 K, some in PBEsol, crystals that were too anharmonic for this method or had imaginary modes came out at 0.3 to 4 times the measured value."}, "notes": ["The crystal is taken as perfectly ordered, and any mixing of its elements on one kind of site, as in a solid solution, would usually lower the conductivity, and greatly if their masses differ widely.", "An element's sites are numbered in the order in which the structure lists them.", "Wavevectors q are in the reciprocal axes of the conventional cell.", "The values leave out spin–orbit coupling.", "The remaining notes are on the crystal's structure and ground state.", "The gap in r²SCAN+rVV10 is typically 20 to 30% too narrow, by our tests."], "caution": "Some of these results are doubtful; see the notes after them.", "structure": {"cell": {"a": 10.467, "c": 6.631}, "sites": [["Sr", "8c", 0.0996, 0.3, 0], ["Sn", "2a", 0, 0, 0.4781], ["Te", "2a", 0, 0, 0.0229], ["Te", "8c", 0.0982, 0.2948, 0.4993]], "relaxed_in": "r²SCAN+rVV10", "starting_structure": "a guess, made by putting other elements into a known structure and scaling its cell"}, "values": {"conductivity_W_per_m_K": null}, "ground_state": {"method": "r²SCAN+rVV10", "program": "dft", "energy_above_hull_meV_per_atom": 23, "magnetic_order": "none"}, "notes_on_the_results": {"notes": ["The conductivity isn't settled, since in displacements as large as thermal motion's at 600 K the cubic forces are 31.0% of the harmonic ones, and we trust force constants of the lattice at rest only up to 30%. Its phonons' widths are on average 5.1% of their frequencies. The fitted force constants give no imaginary phonon.", "The solution itself came to 1.48 W/(m K), as a mean over directions. That and the figures below may be far off, and count as no values. In our tests, crystals that were too anharmonic mostly came out at 0.4 to 0.9 times their measured conductivities, but CuI at 4 times. The force constants were fitted to the forces in 142 randomly displaced supercells, with Born charges found by perturbation theory with r²SCAN.", "By direction, the solution came to 1.45 W/(m K) in the plane of a and b, and 1.55 along c.", "The heat capacity is 1.13 MJ/(m³ K). In displacements as large as classical thermal motion's, the cubic forces are 31% of the harmonic ones. The strongest bonds set that figure, which says little of a loosely held atom. Over all the modes, most of which carry little heat, the phonons' widths are on average 5.1% of their frequencies, and would be 2.1% without four-phonon scattering. Four-phonon collisions make 27% of the scattering of those that carry the heat.", "Half of the heat is carried by phonons below 36 cm⁻¹, and nine tenths below 94, in a spectrum that reaches 162. Half is carried by free paths of over 13 nm, in modes that hold 2.3% of the heat capacity. Half is carried by phonons that are faster than 1.6 km/s, and half by those that live longer than 5.9 ps. These medians follow whichever modes still carry the heat, so more scattering can raise them.", "By frequency, in steps of 20 cm⁻¹ from zero, the shares of the heat are 22, 34, 16, 10, 12 and 3%, with 4% above 120. By branch, counted from the lowest at each wavevector, the first 6 carry 37, 18, 10, 3, 2 and 1%, and the other 24 together 29%.", "These are the 8 modes with the largest shares of the heat on this mesh of 882 wavevectors, each with its number of equivalent wavevectors, its frequency, speed and lifetime, and their joint share: branch 1 at q = (1/7, 0, 0), ×4, 7 cm⁻¹, 1.6 km/s, 230 ps, 4.4%; branch 1 at q = (1/7, 1/7, 0), ×4, 11 cm⁻¹, 1.6 km/s, 120 ps, 2.1%; branch 1 at q = (1/7, 0, 1/9), ×8, 13 cm⁻¹, 2.3 km/s, 26 ps, 2.0%; branch 1 at q = (0, 0, 1/9), ×2, 9 cm⁻¹, 1.6 km/s, 150 ps, 1.9%; branch 2 at q = (0, 0, 1/9), ×2, 9 cm⁻¹, 1.6 km/s, 140 ps, 1.7%; branch 3 at q = (1/7, 0, 1/9), ×8, 25 cm⁻¹, 3.3 km/s, 10 ps, 1.7%; branch 2 at q = (1/7, 0, 0), ×4, 9 cm⁻¹, 2.9 km/s, 26 ps, 1.5%; branch 3 at q = (1/7, 1/7, 1/9), ×8, 29 cm⁻¹, 3.3 km/s, 8.4 ps, 1.2%. The modes nearest Γ also stand for the longer waves that the mesh misses, so their shares, and those of the lowest frequencies, depend on the mesh. The four-phonon rates are sampled at random, so the lifetime and share of a mode that is scattered mostly that way can be far off.", "It would be 52% higher without four-phonon scattering, the same with one isotope of each element, and 1% lower by relaxation times, which treat every collision as resisting the flow. Tunnelling between modes gives 20% of it, or 0.30 W/(m K), which is left out of the shares of the heat above. Our own correction for the longest sound waves, which phono3py's mesh samples poorly, gives 7% of the conductivity. In grains of 100 nm, whose walls scatter every phonon, it is 1.24 W/(m K), or 84% as much. That includes 0.30 W/(m K) of tunnelling, which was calculated again with the walls' scattering added to the modes' widths. Of the heat in those grains, tunnelling aside, half is carried below 42 cm⁻¹ and nine tenths below 97, and the lowest three branches carry 58%. With tunnelling, the conductivity within such a grain is 1.20 W/(m K) along a, 1.20 along b and 1.33 along c. Tunnelling isn't calculated again for the mean values without four-phonon scattering and with one isotope of each element, but is held at 0.30 W/(m K).", "By the fitted force constants, the lowest optical mode at Γ is 48 cm⁻¹, moving the atoms mostly along c, with 61% of its kinetic energy on Te (49% on Te1 and 12% on Te2), 28% on Sn and 11% on Sr; and the lowest mode of the waves that double the cell, at q = (1/2, 1/2, 0), is 33 cm⁻¹, moving the atoms mostly along c, with 58% of its kinetic energy on Te (58% on Te2) and 41% on Sr. Under 40 cm⁻¹ the fit can be off by tens of cm⁻¹, and can hide a weak instability. A mode can be low because its atoms are heavy, so these shares needn't show which atom is held most loosely.", "At 600 K its phonons are strongly damped. Heat then also shifts their frequencies, which is left out, and can change the value by a third or more.", "A separate calculation of its harmonic spectrum, by frozen waves, found no imaginary mode at its own wavevectors."]}, "run_times": {"this_property": ["Drawing of randomly displaced supercells: 1 s on 4 vCPUs (AMD EPYC).", "r²SCAN+rVV10 single point, 14 runs (30 atoms, 4 k-points): 13 to 16 s each on 4 vCPUs (AMD EPYC), summing to 3.4 min.", "r²SCAN+rVV10 single point, 132 runs: from 6 s (30 atoms, 2×2×2 k-mesh) to 2.2 min (50 atoms, 12 k-points) on 16 vCPUs, summing to 41 min.", "r²SCAN DFPT permittivity and Born charges with their ground state (10 atoms, 45 k-points, 7×7×7 k-mesh for the density and further k-points of its own for the field's response): 98 s on 16 vCPUs (AMD EPYC).", "phono3py and FourPhonon, phonon Boltzmann transport with three-phonon scattering and randomly sampled four-phonon processes, after a fit of force constants to given forces (10 atoms, 882 three-phonon q-points): 2.7 min on 16 vCPUs (AMD EPYC).", "Together these used 12 vCPU-hours."]}}